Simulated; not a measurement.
{"formula": "ScInGe", "space_group": "Cmcm", "property": "band gap", "method": {"name": "HSE06, without phonons or spin–orbit coupling", "program": "dft", "known_error": "In our tests HSE06 closed several narrow gaps, of up to 0.3 eV, and an optical one of 0.75 eV. A zero can also be false where the real crystal has a lower symmetry."}, "values": {"band_gap_eV": 0.0, "band_gap_with_spin_orbit_eV": null}, "structure": {"cell": {"a": 4.173, "b": 10.431, "c": 5.734}, "sites": [["Sc", "4c", 0, 0.3206, 0.25], ["In", "4a", 0, 0, 0], ["Ge", "4c", 0, 0.6428, 0.25]], "relaxed_in": "r²SCAN", "starting_structure": "a guess, made by putting other elements into a known structure and scaling its cell"}, "ground_state": {"method": "r²SCAN", "program": "dft", "energy_above_hull_meV_per_atom": 133, "band_gap_eV": 0.0, "magnetic_order": "none"}, "notes_on_the_results": {"notes": ["HSE06 with spin–orbit coupling wasn't run, since so plain a metal would have no gap with it either."]}, "run_times": {"this_property": ["HSE06 single point with band energies (6 atoms, 144 k-points, bands at 8 k-points): 17 s on 16 vCPUs (AMD EPYC)."]}}